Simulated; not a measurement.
{"formula": "KTl2CuCl5", "space_group": "Ibam", "property": "relaxed structure and formation energy", "method": {"name": "r²SCAN+rVV10", "program": "our DFT code"}, "notes": ["A learned potential took the relaxation's first steps, and DFT finished it. No distortion of lower symmetry was looked for, except any that an order of spins or orbitals brings, so the crystal may be unstable against one.", "The values with spin–orbit coupling rest on a further run, with no atom moved and the spins started along c. All the others leave it out. In our tests on six compounds, our DFT code and VASP differed by 0.01 eV per atom on average in the coupling's effect on the formation energy.", "The hull is built from a list of measured and predicted phases of these elements, in the same method. Most of those were relaxed by a learned potential and then loosely by DFT, which in a few left the potential's cell as it was.", "In our tests the cohesive energies of 22 transition metals missed by 0.4 eV per atom on average, and a compound carries its elements' errors in proportion.", "Without spin–orbit coupling, which lowers free atoms of Tl, Pb, Bi and Po, the cohesive energy is too high.", "A label such as Cl1 counts that element's sites, in the structure's order.", "The formation energy is relative to bcc K, hcp Tl, fcc Cu and Cl₂ molecules.", "Our list of phases has no other structure of this formula, so none was compared.", "r²SCAN binds monovalent Cu in halides too weakly against divalent Cu and the metal, by 0.3 to 0.5 eV for each Cu atom in our tests against measurement. So it makes the real CuCl, CuBr and CuI unstable, and halides with less Cu too stable.", "Without a U, the gap in r²SCAN+rVV10 of a compound with moments on an open d shell can be several times too narrow.", "r²SCAN+rVV10 can choose the wrong magnetic order, or give one to a crystal that really has none."], "caution": "Some of these results are doubtful; see the notes after them.", "values": {"formation_energy_eV_per_atom": -1.304, "energy_above_hull_meV_per_atom": 27, "cohesive_energy_eV_per_atom": 3.12, "band_gap_eV": 0.18, "gap_is_direct": false, "least_direct_gap_eV": 0.22, "density_g_per_cm3": 4.76, "volume_Å3_per_atom": 26.67, "magnetic_order": "antiferromagnetic", "kind_of_order_is_decided_in_this_method": true, "net_moment_μB_per_formula_unit": 0.0, "formation_energy_with_spin_orbit_eV_per_atom": -1.266, "band_gap_with_spin_orbit_eV": 0.16, "dimensions_of_bonding": 3, "is_polar": false, "nearest_neighbours_Å": {"Cu–Cl": 2.24, "Tl–Cl": 3.03, "K–Cl": 3.27}, "neighbours": {"K": "10 Cl (4 at 3.27, 4 at 3.52 and 2 at 3.64 Å)", "Tl": "8 Cl at 3.03 to 3.52 Å and 1 Tl at 3.67 Å", "Cu": "4 Cl at 2.24 Å [CuCl₄ tetrahedron, angles 102 to 123°]", "Cl1": "4 Tl (2 at 3.03 and 2 at 3.07 Å) and 2 K at 3.64 Å", "Cl2": "1 Cu at 2.24 Å, 3 Tl (1 at 3.12, 1 at 3.23 and 1 at 3.52 Å) and 2 K at 3.27 and 3.52 Å"}, "shortest_distances_of_other_pairs_Å": {"K–Cu": 3.99}, "lowest_mixture_of_other_formulas": [{"formula": "KCuCl3", "space_group": "P2_1/c", "share_of_atoms": 0.556, "formation_energy_eV_per_atom": -1.425, "structure_is_from": "the Materials Project"}, {"formula": "TlCl", "space_group": "Pm-3m", "share_of_atoms": 0.444, "formation_energy_eV_per_atom": -1.214, "structure_is_from": "the Materials Project"}], "energy_above_that_mixture_meV_per_atom": 27}, "structure": {"cell": {"a": 7.973, "b": 8.267, "c": 14.566}, "sites": [["K", "4a", 0, 0, 0.25], ["Tl", "8j", 0.158, 0.3387, 0], ["Cu", "4b", 0.5, 0, 0.25], ["Cl", "4c", 0, 0, 0], ["Cl", "16k", 0.1339, 0.3329, 0.3467]], "relaxed_in": "r²SCAN+rVV10", "before_relaxation": {"source": "a calculated one from the Alexandria database", "space_group": "I4/mcm", "cell": {"a": 8.443, "c": 14.574}, "sites": [["K", "4a", 0, 0, 0.25], ["Tl", "8h", 0.1687, 0.6687, 0], ["Cu", "4b", 0, 0.5, 0.25], ["Cl", "4c", 0, 0, 0], ["Cl", "16l", 0.147, 0.647, 0.349]]}}, "notes_on_the_results": {"notes": ["The crystal's relaxation began in space group I4/mcm with 18 atoms in the primitive cell, and didn't keep that symmetry.", "Through its 8 Cl, Tl shares faces with 5 Tl, edges with 2 Cu, and corners with 2 Tl and 2 Cu. Through its 4 Cl, Cu shares edges with 4 Tl, and corners with 4 Tl. That count leaves out K.", "Against the structure on which the magnetic orders were first compared, the lowest one's relaxation strains the crystal by up to 2.2% and shifts atoms by up to 0.20 Å.", "The band gap is indirect, from Γ to a point near k = (0.01, 0.35, 0.02). At their nearest, the two edges' k-points lie 0.26 Å⁻¹ apart. The least direct gap lies at Γ. Here k is in the reciprocal axes of the conventional cell.", "Spin–orbit coupling changes the gap by at most a third, and on average narrows the direct gaps by under a third of the least one, so the bands are taken not to be inverted by it."], "on_the_method": {"known_error": "On compounds with a large volume per atom in our tests, it missed measured formation enthalpies by 0.06 eV per atom and volumes by 1.7% on average. Its competing phases and elements may have used any of our builds. Put on one zero, their energies agreed within 0.13 meV per atom in nine of ten, but about one magnetic run in fifty ended in another state."}}, "run_times": {"relaxation_and_ground_state": ["The learned potential PET-MAD, first guess at the structure, which DFT may not use (18 atoms): 11 s on 4 vCPUs (AMD EPYC).", "Our DFT code, r²SCAN+rVV10 single point, 6 runs (18 atoms): from 17 s to 25 s (both of those: 3×3×3 k-mesh, spin-polarised, light settings) on 4 vCPUs (Intel Xeon), summing to 2.2 min.", "Our DFT code, r²SCAN+rVV10 single point, 12 runs (spin-polarised): from 9 s (18 atoms, 4×4×4 k-mesh, light settings) to 1.7 min (18 atoms, 100 k-points) on 16 vCPUs (Intel Xeon), summing to 8.3 min.", "Our DFT code, r²SCAN+rVV10 relaxation, 10 runs (spin-polarised): from 17 s (18 atoms, 75 k-points, 6 steps) to 7.2 min (36 atoms, 60 k-points, 13 steps) on 16 vCPUs (Intel Xeon), summing to 26 min.", "Our DFT code, r²SCAN+rVV10 single point (18 atoms, 36 k-points, spin-polarised, light settings): 3.5 min on 4 vCPUs (Intel Xeon).", "Our DFT code, r²SCAN+rVV10 single point with band energies, 4 runs (18 atoms, spin-polarised): from 52 s (36 k-points, bands at 15 k-points) to 3.7 min (100 k-points, bands at 190 k-points) on 16 vCPUs (Intel Xeon), summing to 8.4 min.", "Our DFT code, r²SCAN+rVV10+SOC single point with band energies, 2 runs (18 atoms, 36 k-points): 2.5 min (with a search for the band edges over many further k-points) and 2.7 min (bands at 15 k-points) on 16 vCPUs (Intel Xeon).", "Together these used 13 vCPU-hours."]}}